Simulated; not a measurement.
{"formula": "InGeBr3", "space_group": "Cmcm", "property": "spin–orbit splittings at the band edges", "method": {"name": "r²SCAN with spin–orbit coupling", "program": "dft", "known_error": "In our tests on 11 semiconductors with no atom heavier than tellurium, r²SCAN's split-off energies were typically 5% under the measured ones (in Carrier and Wei, arXiv:cond-mat/0403409), while its gaps are usually too narrow, and its spin splittings have had only one test against measurement (Sakano et al., arXiv:1205.3005)."}, "notes": ["The bands, and so the gap, were made self-consistent with spin–orbit coupling, with no atom moved.", "The crystal has an inversion, which with time reversal keeps every level twofold, so no band's spins are split.", "Coordinates of k are in the reciprocal axes of the conventional cell.", "The remaining notes are on the crystal's structure and ground state.", "The gap of a halide in r²SCAN+rVV10 is typically 25 to 35% too narrow, by our tests."], "structure": {"cell": {"a": 4.076, "b": 13.59, "c": 10.672}, "sites": [["In", "4c", 0, 0.2583, 0.25], ["Ge", "4a", 0, 0, 0], ["Br", "4c", 0, 0.9433, 0.25], ["Br", "8f", 0, 0.3627, 0.5472]], "relaxed_in": "r²SCAN+rVV10", "starting_structure": "a guess, made by putting other elements into a structure that a learned potential had relaxed, and scaling its cell"}, "values": {"r²SCAN_gap_without_the_coupling_eV": 2.0, "r²SCAN_gap_with_the_coupling_eV": 1.96, "valence_top_at": "near k = (0.24, 0, 0)", "conduction_bottom_at": "zone-boundary point k = (0, 1, 0)", "valence_spin_splitting_meV": 0, "valence_spin_splitting_coefficient_α_eV_Å": 0, "conduction_spin_splitting_meV": 0, "conduction_spin_splitting_coefficient_α_eV_Å": 0}, "ground_state": {"method": "r²SCAN+rVV10", "program": "dft", "energy_above_hull_meV_per_atom": 176, "magnetic_order": "none"}, "notes_on_the_results": {"notes": ["Without the coupling, neither edge is a threefold level that lies clear of the other bands, so no split-off energy is given."]}, "run_times": {"this_property": ["r²SCAN single point, 2 runs (10 atoms): 9 s (48 k-points) and 15 s (144 k-points) on 4 vCPUs (Intel Xeon).", "r²SCAN single point with band energies, 2 runs (10 atoms, 48 k-points): 7 s (bands at 19 k-points) and 22 s (bands at 52 k-points) on 4 vCPUs (Intel Xeon).", "r²SCAN+SOC single point with band energies (10 atoms, 48 k-points, with a search for the band edges over many further k-points): 12 s on 16 vCPUs (Intel Xeon).", "Together these used 6.7 vCPU-minutes."]}}